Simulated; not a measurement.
{"formula": "AgCuO2", "space_group": "C2/m", "property": "orbital make-up of the electronic states", "method": {"name": "r²SCAN, with Löwdin's projections of the states", "program": "our DFT code", "known_error": "In our tests on 61 crystals, our DFT code and VASP agreed within 0.05 eV on a centre and 1 point on a share nine times in ten, but another choice of orbitals often changes a share by 10 to 60% of itself, and typically moves a centre by 0.1 eV, or by 0.3 for an early metal's d and 0.7 for a metal's p."}, "notes": ["Our DFT code projects the states on free atoms' orbitals, made orthogonal by Löwdin's method, and our own script averages over energy, so counts and shares are approximate.", "A shell's centre is the mean energy of the middle 80% of its filled states, over all its element's atoms, and its marks are the means around their 10% and 90% points. Its count includes its share of the bonds, so a formally empty shell has one too.", "What a shell has below the lowest energy that is counted, as in the 2s bands of N, O and F, is left out, so its count can be short.", "Energies are from the Fermi level, and states are counted down to −12 eV. A shell may have gaps between its marks, so its centre is a mean and needn't be a level. Weight in a distant band can pull a mark far out, and the centre too.", "Densities of states are of both spins, and are converged to about 5%, except beside narrow peaks and in dips. Those at the Fermi level are averaged over about 0.1 eV, so beside a steep edge they take in its tail.", "The rest of the states lies in shells that aren't named, such as most elements' outer s, or in no orbital, as between the atoms. Most metals' empty p shells aren't projected on, so their neighbours' counts and shares take in part of that weight.", "The remaining notes are on the crystal's structure and ground state.", "A real form can lie above another if it is made at high pressure or temperature. DFT can also misrank two forms, as r²SCAN puts rutile above anatase, and hcp Co above bcc.", "r²SCAN binds monovalent Cu in oxides too weakly against divalent Cu and the metal, by about 0.1 eV for each Cu atom in our test against measurement. So it makes Cu₂O unstable against CuO and Cu, though the real one is stable."], "caution": "The crystal's structure or ground state is in some doubt; see the notes after the results.", "structure": {"cell": {"a": 6.18, "b": 2.781, "c": 5.909, "beta": 108.84}, "sites": [["Ag", "2a", 0, 0, 0], ["Cu", "2d", 0, 0.5, 0.5], ["O", "4i", 0.1324, 0, 0.7047]], "relaxed_in": "r²SCAN", "starting_structure": "a measured one from the Crystallography Open Database"}, "values": {"filled_shells": {"Ag 4d": {"electrons_per_atom": 9.7, "centre_eV": -3.18, "lower_mark_eV": -5.2, "upper_mark_eV": -1.6}, "Cu 3d": {"electrons_per_atom": 9.1, "centre_eV": -3.52, "lower_mark_eV": -6.1, "upper_mark_eV": -1.8}, "O 2p": {"electrons_per_atom": 5.0, "centre_eV": -4.14, "lower_mark_eV": -6.5, "upper_mark_eV": -1.3}}, "states_at_the_fermi_level_per_eV_per_atom": 0.15, "mean_states_per_eV_per_atom_in_ranges_from_the_fermi_level": {"−1.5 to 0 eV": 0.39, "−0.3 to 0 eV": 0.18, "0 to 0.3 eV": 0.28, "0 to 1.5 eV": 0.33}, "shares_at_the_fermi_level_percent": {"O 2p": 46, "Cu 3d": 27, "Ag 4d": 21, "the rest": 6}, "states_at_the_fermi_level_per_eV_per_atom_of_its_element": {"Ag 4d": 0.13, "Cu 3d": 0.17, "O 2p": 0.14}}, "ground_state": {"method": "r²SCAN", "program": "our DFT code", "energy_above_hull_meV_per_atom": 28, "magnetic_order": "none"}, "notes_on_the_results": {"notes": ["Within 1.5 eV of the Fermi level the density of states, per eV and atom and averaged over about 0.1 eV, is highest (0.71) at the lower end of that range. Within 1.5 eV of the Fermi level it is lowest (0.000) at the upper end of that range.", "The remaining notes are on the crystal's structure and ground state.", "The crystal lies 28 meV per atom above another structure of this formula, in space group P6_3/mmc.", "The ground state's bands, in r²SCAN, touch or overlap only slightly, and that functional can close a real gap."]}, "run_times": {"this_property": ["Our DFT code, r²SCAN single point with density of states (4 atoms, 14×14×14 k-mesh, 26×26×26 k-mesh for the density of states): 27 s on 16 vCPUs (AMD EPYC)."]}}